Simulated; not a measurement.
{"film": "Al3Sc", "face": "Al₃Sc(111)", "precursor": "ScI3", "co_reactants": ["AlI3", "H2"], "about": "A calculated cycle of thermal atomic layer deposition (ALD), in growth on one face of the film itself, so it says nothing of nucleation on another material. Its values are calculated, and use a measurement only where they say so. The precursor and the process may never have been tried, and volatility wasn't calculated. * marks an adsorbed species, (g) a gas and (s) a solid. Formulas show which atoms are joined, and no multiple bonds.", "caveat": "In rev-vdW-DF2's tests of this slab with Cl, CO and an adatom, a finer k-mesh than the energies' moved an energy of adsorption by up to 0.03 eV (2.3%), a wider cell (where the site was the same) by 0.04 eV (2.8%), and more held layers by 0.11 eV (7.6%), where the percentages are of those energies' mean size.", "series": ["Thermal ALD on Al₃Sc(111) with AlI3 and then H2, in which the metal's precursor changes", "Thermal ALD on Al₃Sc(111) from ScI3, in which the co-reactant changes", "Thermal ALD from ScI3 and AlI3 and then H2, in which the film or its face changes"], "conditions": "ScI3 at 10 Pa for 2 s, then AlI3 at 100 Pa for 10 s, then H2 at 100 Pa for 10 s, each followed by 5 s in vacuum. Single ScI3 units are in equilibrium with larger molecules, which are taken to land as such units with no barrier. Single AlI3 units are in equilibrium with larger molecules, which are taken to land as such units with no barrier.", "method": {"slab": "The slab was cut from the crystal at rev-vdW-DF2's lattice (a = 4.094 Å), and is 7.3 Å thick, with its lowest 50% of atoms held and Al and Sc outermost. In rev-vdW-DF2 it had the lowest surface energy of 9 endings of 5 low-index faces that aren't polar, each in its smallest cell, at chemical potentials midway between those of the film's equilibria with its two neighbouring solids.", "dft": "Plane-wave PAW DFT in our DFT code. Each adsorbed fragment and each step was calculated alone on a slab about 11 to 14 Å wide. Learned potentials proposed poses and paths, and rev-vdW-DF2 gave the structures and the adsorbates' harmonic vibrations. r²SCAN+rVV10, optB88-vdW and RPBE are single points on those. optB88-vdW is close kin to rev-vdW-DF2, so their agreement shows little. RPBE has no dispersion, and can leave a molecule unbound on those structures, which acts as a false barrier to its landing, so its kinetics means little for bulky precursors.", "network": "The steps were listed by rule: the loss of each ligand, the scissions of small fragments, chosen transfers of H and of ligands, and the ways to volatile products. A step outside that list may be faster. A metal complex or silane that any of our cycles doses is taken only in the pose in which it lands, even where a step makes it on the face. Some have a form that is lower by 0.2 to about 2 eV, so such a step can be far too slow. The co-reactant by itself runs on all this cycle's steps, which depend on the precursor's ligands, so its own deposit, and whether growth counts as self-limited, can differ greatly between cycles on one face.", "rates": "Harmonic transition-state theory, on the adsorbates' own modes less a saddle's lowest, with those under 50 cm⁻¹ raised to that, and ideal gases with their full entropy. There's no tunnelling, and equivalent paths count once. Diffusion and a molecule's landing in its adsorbed state are assumed to have no barrier. An atom joins or leaves a solid, with no barrier, as a bare adatom. On a flat face a lone one usually lies well above the solid, so the last ligand may leave more easily at a real step or island. A metal atom can also do so with one of the face's O, as at a kink, and in a further run with one halogen. Either can give etching, which may or may not be real. Where DFT's layers of a compound film's own elements, or of Al or Zn, gather into islands, atoms also pass straight between those and the solids, which can speed etching as well as growth, though a step's values are a lone adatom's. Other atoms first have to leave theirs.", "simulation": "Our own mean-field rate equations, with 15 sites a nm² and nothing fitted to measurements, ran from the clean face for up to 100 cycles. Residues can go on building up for thousands, so even a growth that isn't marked as still changing may later fall, or stop. By-products never return, one with a metal, Si or B but no C or H leaves no faster than its vapour pressure in that functional allows (where it isn't also a reactant, and the calculated solids and 100 Pa of O2 can make it up; RPBE's is often many powers of ten above the others', and can give false etching), and the face keeps its structure. In a cycle, residues stay on top and block the face, and a solid that their chemical potentials favour is only noted. The precursor was also run by itself, on the steps that all its cycles on this face share, and once more with its metal's carbides, nitrides, oxides and phosphides free to grow and one atomic layer of the film within reach. Any carbon of its own can also become graphite, with no barrier, in a third such run, and in no other. In those three its own O, and its N except on a nitride, are crowded as its other fragments are. No other solid has a surface of its own, so the model can miss the growth of an oxide that ends a real window. The cycles ended sooner only where they repeated exactly, or were very slow to integrate. Any others are marked as still changing if their deposit varied by over 5% plus 0.005 atoms a nm² in the last 30, unless they swing. A swing's mean can depend on the time steps. The metal and each calculated compound of the film's two elements can grow, with no barrier to nucleation or to mixing, though a bare metal atom reaches a compound only through its pure solid, and one atomic layer of the earlier film can react in each cycle, or in the whole of a reactant's run by itself. Many windows rest on that depth. Bare foreign adatoms that are under 1e-20 a site name no solid, unless the face also holds islands of them, or bare carbon chains.", "crowding": "A fragment's binding weakens as in DFT's layers of it, or of one with the same two or more atoms other than H, and steeply beyond the densest, which a small cell can make too sharp for a large ligand. Any other, and NH3, is raised by the layer's spreading pressure times its van der Waals footprint, and if it's volatile by at most its binding. Any attraction in DFT's layers is left out, unless single atoms gather into islands. A gas with a calculated vapour pressure counts as volatile above 1e-4 Pa, a sharp switch that can itself start or stop the growth. Only this cycle's own layers lend their curves, so another cycle on this face may crowd the same fragment differently. A molecule that may lie on top of the layer takes almost no room, so one that evaporates slowly can pile up past a layer. A metal complex's saddle is raised as its reactants are, and any other by the mean of its two sides. There are no hydrogen bonds between unlike species, so NH3 and H2O are hindered too much. In 5678 of our rev-vdW-DF2 calculations of a fragment or a saddle in a layer of another, made after this rule was chosen, the mean rise was 0.52 eV, and 0.80 eV by this rule, whose mean error was 0.50 eV (77% of the rises' mean size). 40% of those layers were of O, CO, Cl or F, and 75% on pure metals. A full layer can jam, since a step's products need their whole size in it, which can give a false lack of growth. Growth can be very sensitive to those sizes: making one residue 7% smaller cut one cycle's a hundredfold, and giving fragments that differ only in H their own sizes, in place of one, moved some onsets by over 200 K, in several functionals alike. The model also assumes that H crowds only H, that bare metal atoms crowd only each other, that a co-reactant's own O, N, halogen, Si, B, Al or Zn species crowd only each other (but for O beside a halide or oxide precursor), and that all the rest crowd each other. In DFT's layers those groups do crowd each other. The assumption stands in for a real layer's defects and for reactions on top of it, so the groups' amounts can add up to more than a real face holds. One further run has a single group."}, "checks_against_measurements": ["This model missed our pass mark against published processes (70% of each outcome right, and temperatures within 50 K, better than guessing their median and 75% in order). So did an earlier version, whose cases guided its changes. It ran at its own doses, on flat faces, and is fitted to no case, but wasn't built blind to any. Growth counted, self-limited or not, at any temperature that the paper tried, unless one foreign solid stayed favoured. The figures are rev-vdW-DF2's. Its new cases are too few for a pass. Of 6 processes that grew the metal, it grew it in 3, but all of those are just old cases with one more dose. In 6 that grew an oxide or a nitride, it grew no metal, but nothing else either. For 7 precursors, its temperatures of decomposition were a mean 219 K from the published ones (42% of the absolute temperature; +162 K with its sign), or 120 K (23%; +40 K) if their carbon can become graphite, against 85 K for guessing their median. Many of the published ones are only upper bounds, and one is disputed. On the old cases, which are no test of the changes, it grew the metal in 19 of the 24 that did (RPBE in 4, and rev-vdW-DF2 in 2 if every adsorbate crowds every other), and wrongly in 3 of the 11 that didn't. It was off by 78 K (16%; +58 K) in 18 lowest reported temperatures of growth, against 47 K for guessing, and by 267 K (50%; +255 K) in 8 of decomposition, or 126 K (24%; +37 K) with graphite, against 86 K. Temperatures outside 50 to 650 °C count as those ends, and without graphite 9 of the 15 precursors didn't decompose below 650 °C. Most of the processes that grew the metal burn the ligands of Ru, Rh or Ir, and none confirms the model's growth from a chloride, or of a silicide or an aluminide.", "Every one was too far uphill in every method, so the methods' spread doesn't show this error. VASP repeated three of them in all but RPBE, and was a further 0.05 to 0.36 eV uphill (2% to 13% of the error). In rev-vdW-DF2, 93 differences between them of over 0.3 eV (5.1 on average) were 15% off, and 95% had the right sign. So rev-vdW-DF2 missed our pass mark (0.5 eV and 15%). For 3 that burn two precursors' ligands, the mean absolute error was 5.53 eV (8.9% of the mean size) in rev-vdW-DF2, 4.46 (7.1%) in r²SCAN+rVV10, 5.67 (9.1%) in optB88-vdW and 4.88 (7.8%) in RPBE. So rev-vdW-DF2 missed our pass mark (the same).", "Against 15 barriers of small molecules on Ru, Rh, Ir and NiAl, derived from measurements (three are those of functionals that match molecular beams, one of them RPBE), the mean absolute error was 0.41 eV (46% of the mean size) in rev-vdW-DF2, 0.50 (55%) in r²SCAN+rVV10, 0.35 (39%) in optB88-vdW and 0.16 (18%) in RPBE. On average rev-vdW-DF2 put the 7 from the gas 0.56 eV (77%) too low, the 5 splittings on the surface 0.29 eV (31%) too low and the 3 recombinations 0.28 eV (22%) too high. In rev-vdW-DF2, 29 differences between them of over 0.2 eV (0.87 on average) were 58% off, and 86% had the right sign. So rev-vdW-DF2 missed our pass mark (0.2 eV and 25%, with differences under 50% off and 85% right in sign). RPBE met it. Trends between faces are barely tested. No measured case had a halogen, a precursor or a large ligand, or was on Mo or a silicide.", "Against 9 binding energies of H, O and small molecules on Ru, Rh and Ir, derived from measurements, the mean absolute error was 0.33 eV (29% of the mean size) in rev-vdW-DF2, 0.49 (43%) in r²SCAN+rVV10, 0.33 (29%) in optB88-vdW and 0.29 (25%) in RPBE. In rev-vdW-DF2, all of them were too strong. RPBE's error is mostly that of NH₃ and two alkanes, which it binds too weakly or not at all. In rev-vdW-DF2, 7 differences between them of over 0.2 eV (0.61 on average) were 25% off, and 100% had the right sign. So rev-vdW-DF2 missed our pass mark (0.2 eV and 25%, with differences under 50% off and 85% right in sign). Trends between faces are barely tested. No measured case had a halogen, a precursor or a large ligand, or was on Mo or a compound."], "this_network": {"fragments": 20, "steps": {"with a saddle": 19, "with no saddle on their lowest proposed path": 5, "with an estimated top": 2, "dropped, since a fragment of theirs falls apart by itself": 1}, "layers": 4}, "how_steps_are_given": "Each functional's list is the reaction energy and the barrier (electronic, in eV), and log10 of the rate constant per second at 200, 300 and 400 °C. All are for the bare face, and count from reactants that lie apart, so crowding changes them. A rate is the constant times each reactant's coverage, and a landing's is for one site at its dose's pressure. The bonds and the prefactor are rev-vdW-DF2's, and the prefactor goes with the electronic barrier at 300 °C. The lists of fastest steps rank only scissions, chosen transfers and desorption, and not additions or most other reverse steps, which may be faster.", "cycle": {"simulation": "rev-vdW-DF2's at 400 °C", "outcome": "etching; a dose converts or removes nearly all of the main solid within reach, so the amounts may depend on that assumed depth", "route": "A closed route for one unit of film, which doesn't run at any useful rate. It's pieced together from the commonest steps in any of that simulation's cycles, with a preference for taking up a co-reactant and for ordinary by-products.", "net": {"reaction": "2 [AlI3]2(g) + 1/2 [ScI3]2(g) + 6 H2(g) → Al3Sc(s) + AlI3(g) + 12 HI(g)", "electronic energy, and free energy at 200, 300 and 400 °C with each gas at 1 bar, in eV": {"rev-vdW-DF2": [13.2, 9.57, 8.91, 8.26], "r²SCAN+rVV10": [14.1, 10.48, 9.81, 9.17], "optB88-vdW": [14.16, 10.53, 9.87, 9.22], "RPBE": [12.36, 8.73, 8.07, 7.42]}, "agreement": "The functionals agree on the sign at 300 °C, where they differ by up to 1.80 eV, or 20% of its mean size.", "by_other_methods": {"about": "Enthalpy at 298 K, partly from measurement. The gases and the solid's free atoms are in each method, in Gaussians, with rev-vdW-DF2's vibrations. The atoms condense by their elements' measured enthalpies of sublimation (CRC Handbook, 2000), and a compound forms from its elements in rev-vdW-DF2. It has no spin–orbit coupling, whose lowering of a heavy atom would put deposition further downhill. No rate or simulation uses it. Against the tabulated enthalpies of 12 reductions of gaseous halides and oxides by H₂, the mean absolute error was 0.46 eV (20% of the mean size) in ωB97M-V, 0.55 (23%) in ωB97M(2) and 0.35 (15%) in CCSD(T). So ωB97M-V missed our pass mark (0.5 eV and 15%). On the 26 reactions by which the slabs' methods were checked, the mean absolute error was 0.72 eV (21% of the mean size) in ωB97M-V, 0.85 (25%) in ωB97M(2) and 0.32 (9.4%) in CCSD(T). On the 3 that burn ligands, the mean absolute error was 1.68 eV (2.7% of the mean size) in ωB97M-V, 1.68 (2.7%) in ωB97M(2) and 0.32 (2.1%) in CCSD(T) (on the 1 that gave a value). No scored case had Rh or Ir.", "enthalpy_at_25_°C_eV": {"CCSD(T)": 13.8, "ωB97M-V": 13.28, "ωB97M(2)": 13.81}}}, "doses": [{"dose": "ScI3", "sum": "3 Al3Sc(s) + 1/2 [ScI3]2(g) → 4 ScAl2(s) + AlI3(g)", "steps": [{"step": "[ScI3]2(g) → 2 ScI3*", "times": "1/2", "rev-vdW-DF2": [-5.33, 0.0, 3.4, 3.4, 3.1], "r²SCAN+rVV10": [-5.44, 0.0, 3.4, 3.4, 3.3], "optB88-vdW": [-5.37, 0.0, 3.4, 3.4, 3.2], "RPBE": [-3.04, 0.0, 3.3, 1.7, 0.0]}, {"step": "Al3Sc(s) → ScAl2(s) + Al*", "times": "3", "reaction_energy_eV": {"rev-vdW-DF2": 0.48, "r²SCAN+rVV10": 0.39, "optB88-vdW": 0.41, "RPBE": 0.42}}, {"step": "ScI3* + AlI2* → AlI3* + ScI2*", "rev-vdW-DF2": [0.71, 0.71, 5.6, 7.0, 8.0], "r²SCAN+rVV10": [0.73, 0.73, 5.4, 6.8, 7.8], "optB88-vdW": [0.73, 0.73, 5.4, 6.8, 7.8], "RPBE": [0.68, 0.68, 5.9, 7.2, 7.9], "bonds_at_the_saddle": "Sc–I 3.60 Å, I–Al 2.81 Å", "log10_prefactor": 13.2}, {"step": "AlI3* → AlI3(g)", "rev-vdW-DF2": [2.52, 2.52, -9.4, -4.9, -1.7], "r²SCAN+rVV10": [2.53, 2.53, -9.5, -5.0, -1.8], "optB88-vdW": [2.54, 2.54, -9.6, -5.0, -1.9], "RPBE": [1.27, 1.27, 4.0, 6.1, 7.6], "log10_prefactor": 17.3}, {"step": "ScI2* → ScI* + I*", "rev-vdW-DF2": [0.78, 0.81, 3.8, 5.3, 6.4], "r²SCAN+rVV10": [0.83, 0.9, 2.8, 4.5, 5.7], "optB88-vdW": [0.82, 0.83, 3.7, 5.2, 6.3], "RPBE": [0.8, 0.83, 3.6, 5.2, 6.2], "bonds_at_the_saddle": "Sc–I 4.44 Å", "log10_prefactor": 12.5}, {"step": "ScI* → Sc* + I*", "note": "Its lowest proposed path had no saddle. Any further barrier is the height of a pose on that path over the lowest one.", "rev-vdW-DF2": [0.83, 0.87, 3.9, 5.6, 6.8], "r²SCAN+rVV10": [0.94, 1.0, 2.5, 4.5, 5.8], "optB88-vdW": [0.87, 0.9, 3.6, 5.4, 6.6], "RPBE": [0.92, 0.94, 3.1, 4.9, 6.2], "log10_prefactor": 13.2}, {"step": "Al* + I* → AlI*", "rev-vdW-DF2": [0.26, 0.28, 9.4, 9.9, 10.3], "r²SCAN+rVV10": [0.19, 0.4, 8.2, 9.0, 9.5], "optB88-vdW": [0.24, 0.26, 9.7, 10.1, 10.5], "RPBE": [-0.08, 0.25, 9.7, 10.2, 10.5], "bonds_at_the_saddle": "Al–I 3.23 Å", "log10_prefactor": 12.4}, {"step": "AlI* + I* → AlI2*", "rev-vdW-DF2": [0.18, 0.26, 9.8, 10.3, 10.6], "r²SCAN+rVV10": [0.33, 0.36, 8.7, 9.4, 9.9], "optB88-vdW": [0.16, 0.25, 9.9, 10.4, 10.7], "RPBE": [0.38, 0.38, 9.1, 9.8, 10.2], "bonds_at_the_saddle": "Al–I 3.06 Å", "log10_prefactor": 12.6}, {"step": "Sc* → Sc(s)", "reaction_energy_eV": {"rev-vdW-DF2": -0.43, "r²SCAN+rVV10": -0.4, "optB88-vdW": -0.45, "RPBE": -0.41}}, {"step": "1/2 Sc(s) + Al* → 1/2 ScAl2(s)", "times": "2", "reaction_energy_eV": {"rev-vdW-DF2": -0.8, "r²SCAN+rVV10": -0.86, "optB88-vdW": -0.74, "RPBE": -0.82}}]}, {"dose": "AlI3", "sum": "4 ScAl2(s) + 2 [AlI3]2(g) → 4 Al3Sc(s) + 12 I*", "steps": [{"step": "[AlI3]2(g) → 2 AlI3*", "times": "2", "rev-vdW-DF2": [-4.04, 0.0, 3.1, 1.4, 0.2], "r²SCAN+rVV10": [-3.93, 0.0, 4.0, 2.5, 1.1], "optB88-vdW": [-4.05, 0.0, 3.4, 1.7, 0.4], "RPBE": [-1.91, 0.0, -0.9, -1.9, -2.6]}, {"step": "AlI3* → AlI2* + I*", "times": "4", "rev-vdW-DF2": [-0.07, 0.19, 10.4, 10.7, 11.0], "r²SCAN+rVV10": [-0.09, 0.18, 10.4, 10.8, 11.0], "optB88-vdW": [-0.05, 0.2, 10.3, 10.6, 10.9], "RPBE": [-0.08, 0.14, 10.9, 11.1, 11.3], "bonds_at_the_saddle": "Al–I 3.14 Å", "log10_prefactor": 12.4}, {"step": "AlI2* → AlI* + I*", "times": "4", "rev-vdW-DF2": [-0.18, 0.08, 11.6, 11.7, 11.8], "r²SCAN+rVV10": [-0.33, 0.04, 12.0, 12.1, 12.1], "optB88-vdW": [-0.16, 0.09, 11.5, 11.7, 11.8], "RPBE": [-0.38, 0.0, 13.0, 13.0, 12.9], "bonds_at_the_saddle": "Al–I 3.06 Å", "log10_prefactor": 12.4}, {"step": "AlI* → Al* + I*", "times": "4", "rev-vdW-DF2": [-0.26, 0.03, 12.3, 12.3, 12.3], "r²SCAN+rVV10": [-0.19, 0.21, 10.3, 10.7, 11.0], "optB88-vdW": [-0.24, 0.02, 12.4, 12.4, 12.4], "RPBE": [0.08, 0.33, 9.0, 9.6, 10.0], "bonds_at_the_saddle": "Al–I 3.23 Å", "log10_prefactor": 12.5}, {"step": "ScAl2(s) + Al* → Al3Sc(s)", "times": "4", "reaction_energy_eV": {"rev-vdW-DF2": -0.48, "r²SCAN+rVV10": -0.39, "optB88-vdW": -0.41, "RPBE": -0.42}}]}, {"dose": "H2", "sum": "6 H2(g) + 12 I* → 12 HI(g)", "steps": [{"step": "H2(g) → H2*", "times": "6", "rev-vdW-DF2": [-0.28, 0.0, 5.8, 5.7, 5.7], "r²SCAN+rVV10": [-0.3, 0.0, 5.8, 5.7, 5.7], "optB88-vdW": [-0.27, 0.0, 5.8, 5.7, 5.7], "RPBE": [-0.09, 0.0, 4.9, 5.0, 5.1]}, {"step": "H2* → 2 H*", "times": "6", "note": "Its top is the highest of several saddles.", "rev-vdW-DF2": [-0.59, 0.46, 8.2, 8.9, 9.3], "r²SCAN+rVV10": [-0.71, 0.43, 8.6, 9.2, 9.6], "optB88-vdW": [-0.6, 0.5, 7.8, 8.5, 9.1], "RPBE": [-0.52, 0.52, 7.7, 8.4, 8.9], "bonds_at_the_saddle": "H–H 1.01 Å", "log10_prefactor": 12.9}, {"step": "H* + I* → HI*", "times": "12", "rev-vdW-DF2": [1.83, 1.94, -6.6, -3.0, -0.5], "r²SCAN+rVV10": [1.99, 2.08, -8.1, -4.2, -1.5], "optB88-vdW": [1.85, 1.96, -6.9, -3.2, -0.6], "RPBE": [1.68, 1.77, -4.9, -1.6, 0.8], "bonds_at_the_saddle": "I–H 1.65 Å", "log10_prefactor": 14.0}, {"step": "HI* → HI(g)", "times": "12", "rev-vdW-DF2": [0.53, 0.53, 9.3, 10.1, 10.7], "r²SCAN+rVV10": [0.53, 0.53, 9.4, 10.2, 10.8], "optB88-vdW": [0.56, 0.56, 9.0, 9.9, 10.5], "RPBE": [0.1, 0.1, 13.0, 13.1, 13.1], "log10_prefactor": 14.8}]}]}, "competing_reactions": {"fastest_steps_of_each_reactant_and_ligand": {"ScI3*": [{"step": "ScI3* + AlI2* → AlI3* + ScI2*", "values": "as above"}, {"step": "ScI3* → ScI2* + I*", "rev-vdW-DF2": [0.64, 0.69, 5.0, 6.3, 7.2], "r²SCAN+rVV10": [0.64, 0.75, 4.4, 5.8, 6.8], "optB88-vdW": [0.68, 0.71, 4.9, 6.2, 7.1], "RPBE": [0.59, 0.66, 5.3, 6.6, 7.4], "bonds_at_the_saddle": "Sc–I 4.48 Å", "log10_prefactor": 12.4}, {"step": "ScI3* + Al* → ScI2* + AlI*", "rev-vdW-DF2": [0.89, 0.92, 2.5, 4.2, 5.4], "r²SCAN+rVV10": [0.83, 0.88, 3.0, 4.6, 5.7], "optB88-vdW": [0.92, 0.95, 2.2, 4.0, 5.2], "RPBE": [0.51, 0.64, 5.5, 6.7, 7.5], "bonds_at_the_saddle": "Sc–I 4.82 Å, I–Al 2.56 Å", "log10_prefactor": 12.3}, {"step": "ScI3* → ScI3(g)", "rev-vdW-DF2": [3.6, 3.6, -19.7, -13.2, -8.7], "r²SCAN+rVV10": [3.71, 3.71, -20.9, -14.2, -9.6], "optB88-vdW": [3.65, 3.65, -20.2, -13.7, -9.1], "RPBE": [2.21, 2.21, -4.9, -1.0, 1.7], "log10_prefactor": 18.4}], "AlI3*": [{"step": "AlI3* → AlI2* + I*", "values": "as above"}, {"step": "AlI3* + ScI3* → AlI4* + ScI2*", "note": "Its top isn't a converged saddle, but is held where a learned potential's was.", "rev-vdW-DF2": [1.68, 1.68, -5.3, -2.1, 0.2], "r²SCAN+rVV10": [1.69, 1.69, -5.4, -2.1, 0.1], "optB88-vdW": [1.63, 1.63, -4.8, -1.7, 0.6], "RPBE": [1.41, 1.41, -2.3, 0.3, 2.3], "log10_prefactor": 12.7}, {"step": "AlI3* → AlI3(g)", "values": "as above"}], "H2*": [{"step": "H2* → H2(g)", "rev-vdW-DF2": [0.28, 0.28, 11.8, 12.1, 12.3], "r²SCAN+rVV10": [0.3, 0.3, 11.5, 11.9, 12.2], "optB88-vdW": [0.27, 0.27, 11.9, 12.2, 12.4], "RPBE": [0.09, 0.09, 13.0, 13.1, 13.1], "log10_prefactor": 14.6}, {"step": "H2* → 2 H*", "values": "as above"}, {"step": "H2* + I* → HI* + H*", "rev-vdW-DF2": [1.25, -3.0, -0.3, 1.6], "r²SCAN+rVV10": [1.27, 1.62, -3.4, -0.7, 1.3], "optB88-vdW": [1.25, 1.6, -3.3, -0.6, 1.4], "RPBE": [1.16, 1.54, -2.6, 0.0, 1.9], "bonds_at_the_saddle": "H–H 1.43 Å, H–I 1.75 Å", "log10_prefactor": 13.5}]}, "the_precursor_alone": {"about": "One dose and purge of the precursor on the clean face at 400 °C, in rev-vdW-DF2's simulation.", "gases_given_off_less_taken_up_per_nm2": {"ScI3(g)": -0.81, "[ScI3]2(g)": -0.71, "AlI(g)": 0.051}, "left_on_each_nm2": {"ScI3*": 2.2, "Al*": 0.24}, "one_of_its_routes": "ScI3(g) → ScI3*", "steps": [{"step": "ScI3(g) → ScI3*", "rev-vdW-DF2": [-3.6, 0.0, 0.7, 2.2, 3.2], "r²SCAN+rVV10": [-3.71, 0.0, 0.0, 1.7, 2.9], "optB88-vdW": [-3.65, 0.0, 0.3, 2.0, 3.0], "RPBE": [-2.21, 0.0, 3.1, 3.5, 3.5]}]}, "by_thermodynamics": {"about": "Each reactant's most favourable overall reaction by itself or with the film, whatever its rate, among the calculated solids and this network's gases, by rev-vdW-DF2's free energy at 300 °C.", "ScI3": {"reaction": "[ScI3]2(g) → 2 ScI3(s)", "electronic energy, and free energy at 200, 300 and 400 °C with each gas at 1 bar, in eV": {"rev-vdW-DF2": [-2.71, -1.58, -1.35, -1.13], "r²SCAN+rVV10": [-3.03, -1.89, -1.67, -1.45], "optB88-vdW": [-3.09, -1.95, -1.73, -1.51], "RPBE": [-0.22, 0.92, 1.15, 1.37]}, "agreement": "The functionals disagree on the sign at 300 °C, where they differ by up to 2.88 eV, or 195% of its mean size."}, "AlI3": {"reaction": "Al3Sc(s) + AlI3(g) → ScI3(s) + 4 Al(s)", "electronic energy, and free energy at 200, 300 and 400 °C with each gas at 1 bar, in eV": {"rev-vdW-DF2": [-1.68, -0.82, -0.65, -0.49], "r²SCAN+rVV10": [-2.0, -1.14, -0.98, -0.82], "optB88-vdW": [-1.82, -0.96, -0.79, -0.63], "RPBE": [-0.49, 0.37, 0.53, 0.69]}, "agreement": "The functionals disagree on the sign at 300 °C, where they differ by up to 1.51 eV, or 205% of its mean size."}, "H2": "none"}, "decomposition_in_the_gas": {"method": "Single points in Gaussian bases in our DFT code, on PBE0-D3(BJ) structures, for the single steps that a search with the learned potential OrbMol-v2 found likeliest. Saddles have transition-state theory's rates, and bonds that break without one a ceiling, from rejoining at every collision. The rates are for 10 Pa of the vapour in 100 Pa of N2, and are forward ones alone, so less is lost where the products rejoin. Surfaces, chains and routes of several steps aren't counted, and can be far faster. Against 5 measured rates of silanes' and aluminium alkyls' eliminations at high pressure, the rates were off by a mean factor of 18.1 in ωB97M-V, 19.8 in PBE0-D3(BJ) and 86.0 in r²SCAN-D4. As free-energy barriers, in ωB97M-V, 8 differences between them of over 0.2 eV (0.68 on average) were 29% off, and 100% had the right sign. So ωB97M-V missed our pass mark (tenfold, with differences under 50% off and 85% right in sign). No transition metal's rate was checked, nor the slowing at low pressure. These rates aren't in the simulation.", "ScI3": {"no_result": "It isn't given here."}, "AlI3": {"fastest_at_400_°C": "AlI3 → AlI2 + I", "log10 of a ceiling on the calculated channels' forward rate per second at 200, 300 and 400 °C": {"ωB97M-V": [-21.0, -15.3, -11.3], "PBE0-D3(BJ)": [-20.9, -15.2, -11.2], "r²SCAN-D4": [-20.4, -14.8, -10.9], "ωB97M(2)": [-22.0, -16.1, -12.0], "CCSD(T)": [-21.9, -16.1, -12.0]}, "notes_on_the_results": {"doubts": ["The splitting of Al2I6 isn't counted as decomposition. In ωB97M-V, 14.1% of the formula units in 10 Pa are single AlI3 at 100 °C, and 100% at 400 °C. The total lacks their reactions with each other, and the oligomers' own channels."]}}, "H2": {"fastest_at_400_°C": "H2 → 2 H", "log10 of a ceiling on the calculated channels' forward rate per second at 200, 300 and 400 °C": {"ωB97M-V": [-39.8, -31.6, -25.8], "PBE0-D3(BJ)": [-38.0, -30.1, -24.5], "r²SCAN-D4": [-39.4, -31.3, -25.6], "ωB97M(2)": [-39.8, -31.6, -25.8], "CCSD(T)": [-40.2, -31.9, -26.1]}}}}, "simulated_growth": {"about": "Simulated every 25 °C. Growth is the metal's atoms a nm² in the last cycle, and counts from 0.15. It's unlimited, as in chemical vapour deposition, if it's over 30 or if a dose of the precursor by itself still deposits over a quarter as much after 200 to 1,900 s of it, on the shared steps, which lack any traps or routes that this cycle's add. That deposit may then still be changing, by tenfold or more. What one reactant deposits otherwise is named at about that share, and etching is a net loss of the metal. Such rates assume an endless supply of gas. Self-limited growth needn't be saturated, since the cycle may clear the residues that stop a reactant by itself. A window is where growth is self-limited, the metal's share of the deposit is within 9 at.% of the film's, the precursor doesn't go on depositing with its residues, and no foreign solid is named. One is named only if it's favoured at the end of every dose (in unlimited growth, of the precursor's), among the elements and the incomplete set of compounds, nearly all binary, that were calculated. The face also has to hold over one atom a nm² of each of its foreign elements, even if only in whole ligands, so a solid may be favoured within a window too. Of several, the one that gains most for each of its atoms is named, though another may be more stable. All four functionals put every checked deposition from a halide, a carbonyl or RuO4 too far uphill, by about half of its enthalpy's mean size, so a lack of growth, or etching, may be false even where they agree.", "doubt": "In rev-vdW-DF2 ScI3's dose is over 10,000 times its vapour pressure at 50 to 325 °C, so it would probably just condense there. The model doesn't let it, so any growth there may be false. In rev-vdW-DF2 at 325 to 400 °C a dose converts or removes nearly all of the main solid in the one layer within reach, so with a deeper reach it might go on.", "rev-vdW-DF2": {"outcomes": {"50 to 250 °C": "no growth of Al3Sc, with solid ScI3 favoured", "275 to 300 °C": "etching, with solid ScI3 favoured", "325 to 650 °C": "etching; a dose converts or removes nearly all of the main solid within reach, so the amounts may depend on that assumed depth"}, "°C": [100, 150, 200, 250, 300, 350, 400], "Sc in a cycle": [0, 0, 0, -0.098, -1.3, -3.8, -3.8], "Al in a cycle": [0, 0, -0.0073, -0.29, -3.9, -11, -11], "Sc from the precursor alone": [0, 0, 0, 0, 0, 0, 0], "at_250_°C_where_the_cycles_give_no_growth": {"left_on_each_nm2": {"I*": 2.7, "AlI3*": 2.3, "ScI3*": 1.0, "Al*": 0.83}}}, "r²SCAN+rVV10": {"outcomes": {"50 to 325 °C": "no growth of Al3Sc, with solid ScI3 favoured", "350 °C": "no growth of Al3Sc", "375 to 425 °C": "etching", "450 to 650 °C": "etching; a dose converts or removes nearly all of the main solid within reach, so the amounts may depend on that assumed depth"}, "°C": [100, 150, 200, 250, 300, 350, 400], "Sc in a cycle": [0, 0, 0, 0, 0, -0.042, -0.56], "Al in a cycle": [0, 0, 0, 0, -0.0093, -0.12, -1.7], "Sc from the precursor alone": [0, 0, 0, 0, 0, 0, 0], "at_350_°C_where_the_cycles_give_no_growth": {"left_on_each_nm2": {"Al*": 5.3, "I*": 2.7, "AlI3*": 0.94, "AlI*": 0.83}}}, "optB88-vdW": {"outcomes": {"50 to 225 °C": "no growth of Al3Sc, with solid ScI3 favoured", "250 to 275 °C": "etching, with solid ScI3 favoured", "300 °C": "etching, with solid ScI3 favoured; a dose converts or removes nearly all of the main solid within reach, so the amounts may depend on that assumed depth", "325 to 650 °C": "etching; a dose converts or removes nearly all of the main solid within reach, so the amounts may depend on that assumed depth"}, "°C": [100, 150, 200, 250, 300, 350, 400], "Sc in a cycle": [0, 0, -0.012, -0.31, -3.6, -3.8, -3.8], "Al in a cycle": [0, -0.011, -0.037, -0.93, -11, -11, -11], "Sc from the precursor alone": [0, 0, 0, 0, 0, 0, 0], "at_225_°C_where_the_cycles_give_no_growth": {"left_on_each_nm2": {"AlI3*": 2.4, "ScI3*": 1.7, "I*": 1.1, "Al*": 0.3}}}, "RPBE": {"outcomes": {"50 to 75 °C": "no growth of Al3Sc, with solid ScI3 favoured", "100 to 200 °C": "no growth of Al3Sc", "225 to 250 °C": "etching", "275 to 650 °C": "etching; a dose converts or removes nearly all of the main solid within reach, so the amounts may depend on that assumed depth"}, "°C": [100, 150, 200, 250, 300, 350, 400], "Sc in a cycle": [-0.034, 0, -0.049, -1.3, -3.8, -3.8, -3.8], "Al in a cycle": [-0.1, -0.011, -0.15, -3.9, -11, -11, -11], "Sc from the precursor alone": [0, 0, 0, 0, 0, 0, 0], "at_200_°C_where_the_cycles_give_no_growth": {"left_on_each_nm2": {"Al*": 2.3, "I*": 1.7, "AlI*": 0.065}}}, "rev-vdW-DF2, if every adsorbate crowds every other": {"50 to 250 °C": "no growth of Al3Sc, with solid ScI3 favoured", "275 to 300 °C": "etching, with solid ScI3 favoured", "325 to 650 °C": "etching; a dose converts or removes nearly all of the main solid within reach, so the amounts may depend on that assumed depth"}, "rev-vdW-DF2, if a metal atom can join or leave the film with one halogen, as at a kink": {"50 to 175 °C": "no growth of Al3Sc, with solid ScI3 favoured", "200 to 225 °C": "no growth of Al3Sc", "250 to 275 °C": "etching", "300 to 650 °C": "etching; a dose converts or removes nearly all of the main solid within reach, so the amounts may depend on that assumed depth"}}, "one_simulated_cycle": {"about": "Cycle 3 of rev-vdW-DF2's simulation at 400 °C, on each nm². Only the largest amounts are given.", "doses": [{"dose": "ScI3", "gases_given_off_less_taken_up": {"AlI(g)": 0.75, "[ScI3]2(g)": -0.54, "AlI3(g)": 0.37, "ScI3(g)": -0.2}, "left_after_its_purge": {"ScI3*": 2.2, "Al*": 1.9}, "change_in_solids": {"Al3Sc(s)": -0.96, "ScAl2(s)": 0.045}}, {"dose": "AlI3", "gases_given_off_less_taken_up": {"AlI(g)": 24, "AlI3(g)": -14, "ScI3(g)": 5.0, "I2(g)": 0.73, "I(g)": 0.1, "[ScI3]2(g)": 0.014}, "left_after_its_purge": {"I*": 6.2, "AlI3*": 0.6}, "change_in_solids": {"Al3Sc(s)": -2.8, "ScAl2(s)": -0.045}}, {"dose": "H2", "gases_given_off_less_taken_up": {"HI(g)": 2.4, "H2(g)": -1.2, "AlI3(g)": 0.3, "AlI(g)": 0.065}, "left_after_its_purge": {"I*": 3.9, "AlI3*": 0.22}, "change_in_solids": {}}]}, "simulated_window_up_to_400_°C": {"rev-vdW-DF2": "none", "r²SCAN+rVV10": "none", "optB88-vdW": "none", "RPBE": "none", "agreement": "No functional has one.", "rev-vdW-DF2, if every adsorbate crowds every other": "none", "rev-vdW-DF2, if a metal atom can join or leave the film with one halogen, as at a kink": "none"}}